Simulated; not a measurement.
{"formula": "Y2MnRh4P3", "space_group": "P-4m2", "property": "band gap", "method": {"name": "HSE06, without phonons or spin–orbit coupling", "program": "dft", "known_error": "In our tests HSE06 closed several narrow gaps, of up to 0.3 eV, and an optical one of 0.75 eV. A zero can also be false where the real crystal has a lower symmetry."}, "notes": ["The run keeps the crystal's symmetry, so it could miss a gap that needs orbitals or charges to order.", "The remaining notes are on the crystal's structure and ground state.", "r²SCAN can give a metal moments that are too large, or that the real one lacks, and can choose the wrong order."], "structure": {"cell": {"a": 4.013, "c": 9.968}, "sites": [["Y", "2g", 0, 0.5, 0.2542], ["Mn", "1a", 0, 0, 0], ["Rh", "1c", 0.5, 0.5, 0.5], ["Rh", "1d", 0, 0, 0.5], ["Rh", "2g", 0, 0.5, 0.8655], ["P", "1b", 0.5, 0.5, 0], ["P", "2g", 0, 0.5, 0.6373]], "relaxed_in": "r²SCAN", "starting_structure": "a calculated one from the Alexandria database"}, "values": {"band_gap_eV": 0.0}, "ground_state": {"method": "r²SCAN", "program": "dft", "energy_above_hull_meV_per_atom": 44, "band_gap_eV": 0.0, "magnetic_order": "antiferromagnetic"}, "run_times": {"this_property": ["HSE06 single point with band energies (20 atoms, 75 k-points, bands at 11 k-points, spin-polarised): 89 s on 32 vCPUs (AMD EPYC).", "HSE06 single point (20 atoms, 75 k-points, spin-polarised): 88 s on 16 vCPUs (AMD EPYC).", "Together these used 71 vCPU-minutes."]}}